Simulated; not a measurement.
{"material": "amorphous Sb₃₃Ge₃₀S₃₇", "nominal_atomic_percent": {"Ge": 30.0, "S": 37.0, "Sb": 33.0}, "how_its_cells_were_made": "A learned potential (a NEP) cooled 6 melts of about 100 atoms (starting temperature 1200 K) at 0.7 K/ps, under 0.3 GPa, and another, PET-MAD, annealed them. VASP, in r²SCAN+rVV10 without spin, then relaxed each glass's atoms and volume at 0 K. The melts were cooled under a load, which was chosen to bring six trial glasses near their measured densities. So fast a quench leaves more disorder than a real glass has, and the composition may really crystallise or unmix.", "cell": "Number 4 of 6. One cell's values scatter about the glass's.", "atoms_in_the_cell": {"Ge": 31, "S": 38, "Sb": 34}, "structure": {"method": "A learned potential's quench, last relaxed in r²SCAN+rVV10 by our DFT code.", "cubic_cell_side_angstrom": 14.072, "positions_angstrom": {"Ge": [[5.71, 10.2, 4.38], [8.33, 0.55, 10.57], [0.1, 9.19, 0.67], [0.86, 13.09, 8.91], [0.64, 10.15, 2.87], [9.53, 10.96, 12.36], [0.34, 7.22, 9.14], [3.96, 5.63, 9.37], [13.02, 2.73, 5.48], [5.2, 2.14, 13.28], [6.87, 4.34, 4.68], [11.75, 4.85, 8.5], [3.85, 8.96, 10.96], [9.03, 2.63, 6.91], [14.05, 1.54, 12.28], [11.76, 8.84, 4.35], [6.3, 2.02, 3.68], [6.08, 9.99, 12.43], [4.52, 6.68, 2.54], [10.88, 8.08, 8.0], [3.55, 5.86, 5.89], [7.88, 8.89, 1.61], [12.42, 4.28, 10.73], [3.58, 3.18, 3.43], [2.23, 1.41, 0.93], [7.96, 13.53, 0.18], [6.03, 13.35, 11.18], [0.6, 13.4, 11.37], [7.83, 8.38, 9.98], [8.01, 8.41, 5.94], [13.26, 11.69, 12.5]], "S": [[3.34, 3.48, 9.26], [11.81, 1.55, 3.91], [4.5, 12.14, 9.92], [9.31, 13.36, 8.74], [7.23, 8.31, 13.53], [12.33, 4.79, 4.63], [1.58, 13.39, 0.65], [7.36, 1.54, 13.21], [1.65, 2.73, 13.3], [13.92, 2.66, 10.33], [13.21, 6.13, 7.41], [13.81, 9.3, 8.35], [7.72, 10.65, 10.86], [2.85, 10.45, 2.58], [5.94, 10.16, 1.95], [9.9, 6.02, 8.83], [3.4, 4.9, 1.77], [1.55, 2.09, 2.9], [11.28, 2.79, 7.54], [12.97, 13.21, 7.77], [5.47, 8.63, 9.25], [4.19, 0.71, 11.72], [2.2, 4.16, 5.39], [7.15, 4.98, 11.49], [8.78, 9.36, 8.07], [8.46, 1.14, 3.4], [8.01, 10.43, 4.8], [3.36, 6.64, 11.27], [8.88, 4.51, 5.7], [9.46, 13.32, 12.38], [6.08, 12.28, 13.29], [1.29, 7.32, 0.78], [0.94, 10.22, 12.91], [3.38, 7.43, 4.35], [10.34, 7.67, 5.68], [2.77, 6.78, 7.77], [5.68, 5.55, 6.3], [4.47, 1.32, 1.17]], "Sb": [[11.53, 13.46, 9.73], [5.42, 4.9, 13.25], [7.17, 6.42, 2.89], [2.6, 12.92, 5.43], [13.35, 6.52, 11.75], [1.73, 10.51, 9.12], [10.76, 3.64, 3.05], [10.17, 3.1, 11.53], [9.98, 11.03, 1.4], [5.21, 12.93, 4.12], [2.92, 0.49, 7.8], [0.28, 8.4, 4.84], [11.68, 1.76, 13.59], [7.57, 4.21, 1.07], [5.4, 1.95, 6.36], [9.81, 5.21, 13.46], [12.22, 12.8, 0.67], [3.25, 10.42, 6.67], [5.73, 10.97, 8.13], [3.91, 8.85, 1.01], [0.12, 6.22, 2.83], [2.79, 12.65, 12.68], [9.25, 0.26, 5.55], [6.97, 2.62, 8.66], [11.62, 10.68, 10.66], [11.38, 7.01, 2.42], [1.45, 3.1, 7.71], [10.77, 7.62, 11.73], [13.61, 12.5, 3.22], [11.05, 11.39, 4.09], [6.63, 13.51, 6.49], [11.54, 8.82, 0.26], [6.63, 5.47, 9.09], [12.31, 4.32, 0.62]]}}, "density": {"method": "The volume that VASP's r²SCAN+rVV10 gave after the learned potential's quench.", "known_error": "It was about 4% under the measured density in 32 chalcogenide glasses and films.", "g_per_cm3": 4.53}, "thermal_conductivity": {"method": "Calculated by the harmonic theory of Allen and Feldman, in r²SCAN+rVV10 without spin, by our plane-wave PAW DFT code. That relaxed the cell's atoms again at its volume, to 0.003 eV/Å, and found its force constants by perturbation theory, at 300 eV and Γ. They were interpolated to 4×4×4 wavevectors. The long-ranged forces of the Born charges are left out in this cell, where the filled and empty levels at that k-point, which may be a defect's, lie within 0.5 eV, and the levels there are smeared by 0.05 eV. A mode's diffusivity sums its couplings to the others by the heat flux, and we gave that sum's delta function a Gaussian's standard deviation of 0.45 meV, which is four spacings of the lower half of the modes. The modes have Bose–Einstein statistics, and the structure is frozen at every temperature. Anharmonicity, the long free paths of sound waves, any electrons' heat and a film's interfaces are left out.", "known_error": "It usually reads low, and it failed its check on changes. For about 35 chalcogenide glasses and films at room temperature, it gave a median of about 0.75 of the measured value, and 0.6 to 1.15 for eight in ten. Most bulk selenides read about 0.7, as did Ge₂Sb₂Te₅, the best-measured film, while one laboratory's films and two Te-rich glasses mostly read high. It followed the changes among bulk Ge–Ga–Se glasses, but among like tellurides it did worse than assuming none. Other temperatures are unchecked, and many such glasses soften or crystallise below 600 K.", "cautions": ["Some of these results are doubtful; see the notes after them."], "at_300_k_w_per_m_k": 0.179, "along_x_y_and_z_at_300_k_w_per_m_k": [0.193, 0.176, 0.168], "by_temperature_w_per_m_k": {"100 K": 0.158, "150 K": 0.17, "200 K": 0.175, "250 K": 0.178, "300 K": 0.179, "400 K": 0.181, "500 K": 0.182, "600 K": 0.182}, "notes_on_the_results": {"cautions": ["In this cell, some interpolated modes away from Γ are imaginary, and are left out."]}}, "run_times": ["r²SCAN+rVV10 relaxation, perturbation theory and Allen–Feldman sums in our DFT code (103 atoms): 673 s on 16 vCPUs (AMD EPYC)."]}